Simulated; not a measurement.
{"formula": "KTl2I3", "space_group": "Immm", "property": "spin–orbit splittings at the band edges", "method": {"name": "r²SCAN with spin–orbit coupling", "program": "dft", "known_error": "In our tests on 11 semiconductors with no atom heavier than tellurium, r²SCAN's split-off energies were typically 5% under the measured ones (in Carrier and Wei, arXiv:cond-mat/0403409), while its gaps are usually too narrow, and its spin splittings have had only one test against measurement (Sakano et al., arXiv:1205.3005)."}, "notes": ["The bands, and so the gap, were made self-consistent with spin–orbit coupling, with no atom moved.", "The crystal has an inversion, which with time reversal keeps every level twofold, so no band's spins are split.", "The ground state's gap with the coupling is from another run, whose band edges were sought in another way.", "Coordinates of k are in the reciprocal axes of the conventional cell.", "The remaining notes are on the crystal's structure and ground state.", "Without spin–orbit coupling, the gap in r²SCAN+rVV10 of a halide of Tl or Pb is typically about 10% too narrow.", "With spin–orbit coupling a gap in r²SCAN+rVV10 is usually too narrow, so it needn't be nearer the real one than the gap without."], "structure": {"cell": {"a": 4.922, "b": 6.966, "c": 14.838}, "sites": [["K", "2a", 0, 0, 0], ["Tl", "4i", 0, 0, 0.3333], ["I", "2d", 0.5, 0, 0.5], ["I", "4j", 0.5, 0, 0.1659]], "relaxed_in": "r²SCAN+rVV10", "starting_structure": "a calculated one from the Alexandria database"}, "values": {"r²SCAN_gap_without_the_coupling_eV": 3.0, "r²SCAN_gap_with_the_coupling_eV": 2.56, "valence_top_at": "near k = (0, 0.57, 0)", "conduction_bottom_at": "near k = (0, 0.57, 0)", "valence_spin_splitting_meV": 0, "valence_spin_splitting_coefficient_α_eV_Å": 0, "conduction_spin_splitting_meV": 0, "conduction_spin_splitting_coefficient_α_eV_Å": 0}, "ground_state": {"method": "r²SCAN+rVV10", "program": "dft", "energy_above_hull_meV_per_atom": 15, "magnetic_order": "none"}, "notes_on_the_results": {"notes": ["Without the coupling, neither edge is a threefold level that lies clear of the other bands, so no split-off energy is given."]}, "run_times": {"this_property": ["r²SCAN single point, 2 runs (6 atoms): 4 s (48 k-points) and 6 s (144 k-points) on 4 vCPUs (AMD EPYC).", "r²SCAN single point with band energies, 5 runs (6 atoms, 48 k-points): from 4 s (bands at 10 k-points) to 7 s (bands at 44 k-points) on 4 vCPUs (AMD EPYC), summing to 25 s.", "r²SCAN+SOC single point with band energies (6 atoms, 48 k-points, with a search for the band edges over many further k-points): 7.8 min on 16 vCPUs (AMD EPYC).", "Together these used 2.1 vCPU-hours."]}}